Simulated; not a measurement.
{"formula": "Hf2ZrNb", "space_group": "P4/mmm", "property": "optical response and colour of a metal", "method": {"name": "r²SCAN", "program": "dft", "known_error": "In our tests on 21 metals, its reflectance near 633 nm missed the measured one by 4 percentage points in the median, but by 19 to 28 in copper, TiN and AuAl₂, and in an earlier test by 38 in VN."}, "notes": ["The spectrum is that of independent particles, without local fields or spin–orbit coupling. The free electrons' damping isn't calculated, but taken as 0.1 eV. The transitions between bands are smeared by 0.1 eV, and their lifetimes, which would smooth peaks and dips, are left out.", "A reflectance is a flat surface's at normal incidence, and the colour is that of its mirror reflection in daylight. They and ε are means over polarisations. The film is free-standing and has that mean ε, and the sunlight is AM1.5G. The sphere is far smaller than the wavelength, and a value for a range is a mean over photon energy. The dip is the lowest clear local minimum from 390 to 750 nm, and its place is only rough.", "These are the figures of the magnetic order that is given, and can change much with that order. The plasma energy and colour can be far off if the moments are false.", "The lowest plasmon is taken as the first energy at which ε₁ rises through zero with an ε₂ under 2, or under 5 if that zero is sharp. The strongest peak of energy loss can lie far higher. Over 8 eV ε₁ often grazes zero, so the plasmon can be many eV wide, and another zero could have counted. Its energy hasn't been tested against measurement."], "caution": "The crystal's structure or ground state is in some doubt; see the notes after the results.", "structure": {"cell": {"a": 3.472, "c": 7.114}, "sites": [["Hf", "2g", 0, 0, 0.2784], ["Zr", "1c", 0.5, 0.5, 0], ["Nb", "1d", 0.5, 0.5, 0.5]], "relaxed_in": "r²SCAN", "starting_structure": "a calculated one from the Alexandria database"}, "values": {"unscreened_plasma_energy_of_free_electrons_eV": 4.82, "least_unscreened_plasma_energy_over_polarisations_eV": 4.29, "polarisation_of_plasmon_and_onset": "across c", "lowest_plasmon_eV": 18.24, "interband_onset_eV": null, "reflectance_percent": {"450 nm": 40, "550 nm": 47, "633 nm": 61, "650 nm": 64}, "permittivity_at_633_nm": {"ε1": -7.4, "ε2": 10}, "dip_in_reflectance": {"wavelength_nm": 420, "reflectance_percent": 40}, "interband_ε2": {"0.5 eV": 93, "0.75 eV": 57, "1 eV": 40, "1.25 eV": 31, "1.5 eV": 18, "2 eV": 9.8, "3 eV": 11, "5 eV": 12}, "plasmonic_quality_−ε1/ε2_at_633_nm": 0.71, "colour_CIELAB": {"L*": 75, "a*": 8, "b*": 9, "C*": 12}, "sunlight_absorbed_by_an_opaque_piece_percent": 35, "daylight_through_a_10_nm_film_percent": 40, "width_of_hyperbolic_range_eV": 0.0, "absorption_of_a_small_sphere_in_water_um2_per_um3": {"400 to 700 nm": 21, "700 to 1350 nm": 3.9}, "mean_interband_ε2_from_800_to_2500_nm": 44}, "ground_state": {"method": "r²SCAN", "program": "dft", "energy_above_hull_meV_per_atom": 126, "magnetic_order": "antiferromagnetic", "kind_of_order_is_decided_in_this_method": false}, "notes_on_the_results": {"notes": ["The free electrons' plasma energy is 4.82 eV (5.1 across c and 4.3 along c). The plasmon is given for light polarised across c, where the crystal conducts best. That polarisation's ε₁ first rises through zero at 2.37 eV, but with an ε₂ of 10 that is too damped to count as a plasmon. The lowest zero that is sharp, or has little loss, is the plasmon at 18.24 eV.", "Up to 8 eV, the mean ε₂ of the transitions between bands has a local peak of 15 at 4.2 eV. For light polarised across c, the ε₂ of the transitions between bands is already over 1 at 0.3 eV, the lowest energy that is looked at, so no onset is given. A clear window, in which it stays under 1 just above the plasmon, is looked for only where the plasmon lies under 5 eV.", "At 633 nm, depending on the polarisation, it reflects 58% across c and 66% along c, a contrast of 8 points.", "The absorption of a small sphere of it in water has no strong, clear peak between 0.5 and 5 eV. The sphere's plasmon needs ε₁ near −3.5 and a small ε₂.", "From 4.23 eV to 4.35 eV, ε₁ is negative for one polarisation and positive for another, and that is the widest of several such stretches. But to count as hyperbolic it has to be larger in size than ε₂ in both, and no such range is 0.05 eV wide. Within that stretch it comes nearest at 4.29 eV, where ε is −0.85 + 15i across c and 0.85 + 15i along c.", "The remaining notes are on the crystal's structure and ground state.", "The magnetic order is undecided, since the lowest states are too close to rank with confidence. DFT often gives a metal weak moments that the real one lacks, so this one's may not be real."]}, "run_times": {"this_property": ["r²SCAN single point with independent-particle optics (8 atoms, 1,200 k-points, 600-point k-mesh for the optics, 172 bands, k·p interpolation between the k-points, spin-polarised): 84 s on 16 vCPUs (AMD EPYC)."]}}